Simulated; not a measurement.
{"formula": "SbSI", "space_group": "Pnma", "property": "relaxed structure and ground state", "method": {"name": "AM05", "program": "VASP 6.6.1", "in_general": "The crystal is relaxed with density functional theory in VASP, a plane-wave PAW code, using AM05, a GGA functional, with spin. DFT starts from a learned potential's guess (PET-MAD or PET-OMat) where that lies near the starting structure, and from the starting structure too where the guess goes far. A few collinear magnetic orders are tried wherever a moment survives, and the relaxation keeps the starting symmetry unless such an order lowers it. All this is at 0 K, for perfectly ordered crystals, without zero-point energy, spin–orbit coupling, a Hubbard U or long-range dispersion forces. VASP gives the energies, forces and stresses, and our own optimiser moves the atoms and the cell, with the stress corrected for the finite cutoff.", "caveats": ["Spin–orbit coupling, which is left out, may narrow this gap. In our tests on 207 iodides, pooled over methods from PBE and r²SCAN to hybrids and G₀W₀, it took 0.2 eV off the gap in the median, and up to 0.5."]}, "structure": {"cell": {"a": 8.785, "b": 4.048, "c": 10.87}, "sites": [["Sb", "4c", 0.0997, 0.25, 0.1248], ["S", "4c", 0.3426, 0.25, 0.4692], ["I", "4c", 0.0397, 0.25, 0.6916]], "relaxed_in": "AM05", "starting_structure": "a measured one from the Crystallography Open Database", "before_relaxation": {"space_group": "Pnma", "cell": {"a": 8.52, "b": 4.1, "c": 10.13}, "sites": [["Sb", "4c", 0.1189, 0.25, 0.1243], ["S", "4c", 0.3404, 0.25, 0.4502], ["I", "4c", 0.008, 0.25, 0.6724]]}}, "values": {"volume_Å3_per_atom": 32.22, "density_g_per_cm3": 4.82, "band_gap_eV": 1.58, "least_direct_gap_eV": 1.71, "magnetic_order": "none"}, "measured": ["Measured at an unlisted temperature: a = 8.520 Å, b = 4.100 Å and c = 10.130 Å (Kikuchi et al., Journal of the Physical Society of Japan 23, 337, 1967; COD 1537520). The relaxed volume is 9.2% larger. In the measured cell, the relaxed fractional coordinates put every atom within 0.34 Å of its measured place."], "notes_on_the_results": {"notes": ["Relaxed SbSI: space group Pnma, 12 atoms in the primitive cell, 32.22 Å³ per atom, 4.82 g/cm³", "Neighbours: Sb has 3 S (1 at 2.48 and 2 at 2.69 Å) and 2 I at 3.10 Å. S has 3 Sb (1 at 2.48 and 2 at 2.69 Å). I has 2 Sb at 3.10 Å (82° apart). The shortest Sb–Sb distance is 3.81 Å.", "The strongest bonds, judged by their lengths, form chains, and the shortest contact between those is S–I at 3.60 Å.", "Elemental S couldn't be calculated in AM05, so there is no formation energy.", "Magnetism: no moments survive from a start with parallel spins.", "Band gap (AM05): 1.58 eV, indirect, from a point near k = (0.44, 0.12, 0) to a point near k = (0.4, 0, 0.43). The least direct gap is 1.71 eV, at a point near k = (0.24, 0, 0.26). Spin–orbit coupling, which is left out, may narrow this gap. In our tests on 207 iodides, pooled over methods from PBE and r²SCAN to hybrids and G₀W₀, it took 0.2 eV off the gap in the median, and up to 0.5. Here k is in the reciprocal axes of the conventional cell."]}, "run_times": {"this_calculation": ["VASP, AM05 single point (12 atoms, 16 k-points, spin-polarised, light settings): 49 s on 16 vCPUs (AMD EPYC).", "The learned potential PET-OMat, finite-difference Hessian to precondition DFT's relaxation, 2 runs (12 atoms): 8 to 9 s each on 4 vCPUs.", "VASP, AM05 relaxation, 2 runs (12 atoms): 3.3 min (60 k-points, 3 steps) and 3.8 min (16 k-points, 6 steps) on 16 vCPUs (AMD EPYC).", "VASP, AM05 single point with band energies (12 atoms, 36 k-points, bands at 144 k-points): 4.4 min on 16 vCPUs (AMD EPYC).", "Together these used 3.3 vCPU-hours."]}}